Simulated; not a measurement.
{"material": "HfO2 with La on 12.5% of the cation sites and Ta on 12.5% of the cation sites, stress-free", "series": ["Fluorite oxides with 4 La on cation sites and 4 Ta on cation sites, in a cell of 32 formula units, stress-free: the host changes", "HfO2 with 4 X on cation sites and 4 Ta on cation sites, in a cell of 32 formula units, stress-free: the element X changes", "HfO2 with n La on cation sites and n Ta on cation sites, in a cell of 32 formula units, stress-free: the number n changes"], "method": "Plane-wave PAW DFT in our DFT code, with static nuclei, in a neutral periodic cell of 32 formula units, Hf24La4Ta4O64. Structures were searched with the learned potential PET-MAD, which also proposed the steps, and relaxed on r²SCAN+rVV10's forces at the k-point (¼, ¼, ¼). Values in r²SCAN, PBEsol and LDA are each relaxed again in that functional, on its own lattice, and HSE06's are single points on the r²SCAN+rVV10 structures. Energies, gaps and charges are taken on four k-points that include Γ, after a search for lower electronic states, which also tries spin in the main method, and in the others if the gap is narrow. A gap is between the last filled and the first empty level there, a defect's included. The smooth cutoff is centred at 570 eV, or 510 eV in HSE06. The cell's edges are free and its angles held, but for the monoclinic phase's own. The polar phase's long axis is a, its polar and spacer layers alternate along b, and its polar axis is c. Space groups are those of the pure oxides. Each phase was tested for a plateau by relaxing its atoms further, towards 0.001 eV/Å, and then its cell if they moved, and any fall of over 0.5 meV per formula unit was kept. The cations are in one fixed quasi-random arrangement. Coordinations are Hoppe's effective ones, with their weighted bond lengths. The search for the tetragonal phase leans against forms in which Hf and Zr lose their eighth bond, and of two searches for a sevenfold phase, one that keeps it whole is preferred to one that half collapses. Two cells' levels are lined up by the mean electrostatic potential at their O atoms. There is no vibrational, surface or interface energy.", "known_errors": ["The checks against measurements give mean differences, for r²SCAN+rVV10 unless another method is named. Our marks were set beforehand. A value's is in brackets, and changes between compositions or stresses have to be within 50% of their size, with 80% going the right way.", "The polar phase's lattice constants, against measured ones of HfO2 with Ce, Y or Zr and of ZrO2: 0.6% off on 16 values (mark 1%). This met our marks.", "The HSE06 gap, against a film of Hf0.5Zr0.5O2: 6% too high on 1 value (mark 10%). This met our marks.", "The tetragonal phase's energy over the monoclinic's at 0 K, against the heats of that change in hot HfO2 and ZrO2: 28% too high on 2 values (mark 30%); the change is 98% off. This missed our marks.", "Whether the dopants with which one lab found a high remanent polarisation (Y, La, Sr, Ba, Nd, Sm and Er) favour polar over monoclinic HfO2, at 6.25%, more than those with a low one (Al, Ga, In, Mg, Co and Ni): 42 of 42 pairs go the right way. This met our marks. The order within either group wasn't tested.", "Which way HfO2's phases move with more Y, Sr, Ba, Mg or Ce, against experiment: 5 of 6 go the right way. This met our marks. The wrong one is Mg's.", "Other dopants weren't checked, nor the effects of vacancies or strain.", "VASP's r²SCAN+rVV10 differs by 6% on 23 energies (of 36 meV per formula unit on average).", "In undoped crystals, on 33 energies (of 47 meV per formula unit on average), the differences from the RPA are 6% for r²SCAN+rVV10, 33% for r²SCAN, 13% for PBEsol, 35% for LDA and 50% for HSE06.", "A doped cell's stress-free phases are searched twice, the second time harder. So a lower form may remain.", "Another quasi-random arrangement of the dopants changed 84 energies between phases by 24% on average, and 28 meV per formula unit at most."], "doubts": ["Some of these results are doubtful; see the notes after them."], "energy_over_the_polar_phase_meV_per_formula_unit": {"monoclinic (P2₁/c)": {"r²SCAN+rVV10": 0.3, "PBEsol": -17.2, "LDA": -2.4, "HSE06": -8.3, "methods_agree_on_the_sign": "too close to tell among these, but the polar phase isn't kept in r²SCAN"}, "antipolar orthorhombic (Pbca)": {"r²SCAN+rVV10": -9.5, "PBEsol": -7.5, "LDA": -7.6, "HSE06": 10.0, "methods_agree_on_the_sign": "no among these, but the polar phase isn't kept in r²SCAN"}, "tetragonal (P4₂/nmc)": {"r²SCAN+rVV10": 2.1, "PBEsol": 0.7, "LDA": -1.2, "HSE06": 6.6, "methods_agree_on_the_sign": "too close to tell among these, but the polar phase isn't kept in r²SCAN"}, "non-polar orthorhombic (Pbcn)": {"r²SCAN+rVV10": 2.7, "PBEsol": 4.9, "HSE06": -25.2, "methods_agree_on_the_sign": "no among these, but the polar phase isn't kept in r²SCAN, and there is no value in LDA"}}, "lowest_of_these": {"r²SCAN+rVV10": "antipolar", "PBEsol": "monoclinic", "LDA": "antipolar", "HSE06": "Pbcn"}, "r²SCAN+rVV10_over_the_polar_phase_in_two_other_quasi_random_arrangements_searched_once_meV_per_formula_unit": [{"monoclinic": -18.8, "antipolar": -15.3, "tetragonal": 13.8, "Pbcn": -15.0}, "no polar phase was found"], "changes": {"from": "HfO2, stress-free", "the monoclinic (P2₁/c) phase's energy over the polar phase's, in meV per formula unit": {"r²SCAN+rVV10": 44.5, "PBEsol": 43.6, "LDA": 47.2, "HSE06": 61.0, "methods_agree_on_the_sign": "yes among these, but the polar phase isn't kept in r²SCAN"}, "the antipolar orthorhombic (Pbca) phase's energy over the polar phase's, in meV per formula unit": {"r²SCAN+rVV10": 10.3, "PBEsol": 9.2, "LDA": 11.0, "HSE06": 23.4, "methods_agree_on_the_sign": "yes among these, but the polar phase isn't kept in r²SCAN"}, "the tetragonal (P4₂/nmc) phase's energy over the polar phase's, in meV per formula unit": {"r²SCAN+rVV10": -79.2, "PBEsol": -74.6, "LDA": -69.5, "HSE06": -70.6, "methods_agree_on_the_sign": "yes among these, but the polar phase isn't kept in r²SCAN"}, "the non-polar orthorhombic (Pbcn) phase's energy over the polar phase's, in meV per formula unit": {"r²SCAN+rVV10": -63.2, "PBEsol": -57.7, "HSE06": -21.1, "methods_agree_on_the_sign": "yes among these, but the polar phase isn't kept in r²SCAN, and there is no value in LDA"}, "the polar phase's gap, in eV": {"r²SCAN+rVV10": -0.83, "PBEsol": -0.69, "LDA": -0.89, "HSE06": -0.84, "methods_agree_on_the_sign": "yes among these, but the polar phase isn't kept in r²SCAN"}, "the polar phase's last filled and first empty levels, in eV": {"HSE06": [0.11, -0.73]}}, "phases": {"polar orthorhombic (Pca2₁)": {"search": "PET-MAD relaxed 51 starts, of which 32 kept this phase, and r²SCAN+rVV10 refined 5.", "r²SCAN+rVV10": {"a_b_c_A": [5.343, 5.086, 5.147], "volume_per_cation_site_A3": 34.97, "by_element": {"La": {"coordination": 7.1, "bond_A": 2.396, "bader_charge_e": 2.15}, "Hf": {"coordination": 6.4, "bond_A": 2.128, "bader_charge_e": 2.73}, "Ta": {"coordination": 5.6, "bond_A": 1.981, "bader_charge_e": 3.01}, "O": {"coordination": 3.0, "bond_A": 2.115, "bader_charge_e": -1.35}}, "mean_anion_shifts_from_fluorite_A": {"tetragonal_along_a": 0.375, "polar_along_c": 0.18, "antipolar_along_c": 0.226}, "rms_shift_from_the_pure_phase_A": 0.32}, "PBEsol": {"a_b_c_A": [5.335, 5.084, 5.143]}, "LDA": {"a_b_c_A": [5.219, 5.051, 5.064]}, "gap_eV": {"r²SCAN+rVV10": 4.15, "PBEsol": 3.69, "LDA": 3.48, "HSE06": 5.3}}, "monoclinic (P2₁/c)": {"search": "PET-MAD relaxed 51 starts, of which 51 kept this phase, and r²SCAN+rVV10 refined 2.", "r²SCAN+rVV10": {"a_b_c_A": [5.268, 5.143, 5.261], "angles_deg": [90.0, 90.0, 98.5], "volume_per_cation_site_A3": 35.24, "by_element": {"La": {"coordination": 6.6, "bond_A": 2.35, "bader_charge_e": 2.13}, "Hf": {"coordination": 6.7, "bond_A": 2.134, "bader_charge_e": 2.72}, "Ta": {"coordination": 6.4, "bond_A": 2.043, "bader_charge_e": 3.02}, "O": {"coordination": 3.2, "bond_A": 2.132, "bader_charge_e": -1.34}}}, "r²SCAN": {"a_b_c_A": [5.339, 5.174, 5.256], "angles_deg": [90.0, 90.0, 98.9]}, "PBEsol": {"a_b_c_A": [5.304, 5.154, 5.247], "angles_deg": [90.0, 90.0, 99.1]}, "LDA": {"a_b_c_A": [5.228, 5.103, 5.214], "angles_deg": [90.0, 90.0, 98.9]}, "gap_eV": {"r²SCAN+rVV10": 3.72, "r²SCAN": 3.77, "PBEsol": 3.25, "LDA": 3.18, "HSE06": 4.86}, "last_filled_and_first_empty_levels'_shifts_from_the_polar_phase_eV": {"HSE06": [0.12, -0.32]}}, "antipolar orthorhombic (Pbca)": {"search": "PET-MAD relaxed 51 starts, of which 51 kept this phase, and r²SCAN+rVV10 refined 2.", "r²SCAN+rVV10": {"a_b_c_A": [5.262, 5.064, 5.117], "volume_per_cation_site_A3": 34.08, "by_element": {"La": {"coordination": 6.8, "bond_A": 2.366, "bader_charge_e": 2.14}, "Hf": {"coordination": 6.7, "bond_A": 2.141, "bader_charge_e": 2.73}, "Ta": {"coordination": 6.5, "bond_A": 2.045, "bader_charge_e": 3.02}, "O": {"coordination": 3.2, "bond_A": 2.135, "bader_charge_e": -1.34}}}, "r²SCAN": {"a_b_c_A": [5.274, 5.078, 5.135]}, "PBEsol": {"a_b_c_A": [5.257, 5.062, 5.114]}, "LDA": {"a_b_c_A": [5.214, 5.021, 5.067]}, "gap_eV": {"r²SCAN+rVV10": 3.66, "r²SCAN": 3.69, "PBEsol": 3.21, "LDA": 3.16, "HSE06": 4.79}, "last_filled_and_first_empty_levels'_shifts_from_the_polar_phase_eV": {"HSE06": [0.15, -0.36]}}, "tetragonal (P4₂/nmc)": {"search": "PET-MAD relaxed 67 starts, of which 67 kept this phase, and r²SCAN+rVV10 refined 9.", "r²SCAN+rVV10": {"a_b_c_A": [5.256, 5.138, 5.124], "volume_per_cation_site_A3": 34.59, "by_element": {"La": {"coordination": 7.5, "bond_A": 2.416, "bader_charge_e": 2.16}, "Hf": {"coordination": 6.5, "bond_A": 2.136, "bader_charge_e": 2.73}, "Ta": {"coordination": 5.5, "bond_A": 1.984, "bader_charge_e": 3.0}, "O": {"coordination": 3.1, "bond_A": 2.126, "bader_charge_e": -1.35}}, "rms_shift_from_the_pure_phase_A": 0.31, "share_of_Hf_and_Zr_with_eight_bonds_of_those_that_vacancies_allow": 0.38}, "r²SCAN": {"a_b_c_A": [5.291, 5.153, 5.132]}, "PBEsol": {"a_b_c_A": [5.246, 5.135, 5.12]}, "LDA": {"a_b_c_A": [5.156, 5.083, 5.101]}, "gap_eV": {"r²SCAN+rVV10": 4.17, "r²SCAN": 4.19, "PBEsol": 3.68, "LDA": 3.65, "HSE06": 5.34}, "last_filled_and_first_empty_levels'_shifts_from_the_polar_phase_eV": {"HSE06": [-0.09, -0.04]}}, "non-polar orthorhombic (Pbcn)": {"search": "PET-MAD relaxed 51 starts, of which 51 kept this phase, and r²SCAN+rVV10 refined 4.", "r²SCAN+rVV10": {"a_b_c_A": [5.582, 5.013, 5.198], "volume_per_cation_site_A3": 36.36, "by_element": {"La": {"coordination": 6.6, "bond_A": 2.396, "bader_charge_e": 2.17}, "Hf": {"coordination": 5.9, "bond_A": 2.096, "bader_charge_e": 2.73}, "Ta": {"coordination": 5.8, "bond_A": 1.99, "bader_charge_e": 3.02}, "O": {"coordination": 2.8, "bond_A": 2.091, "bader_charge_e": -1.35}}}, "r²SCAN": {"a_b_c_A": [5.707, 4.996, 5.247]}, "PBEsol": {"a_b_c_A": [5.577, 5.012, 5.191]}, "gap_eV": {"r²SCAN+rVV10": 4.34, "r²SCAN": 4.52, "PBEsol": 3.83, "HSE06": 5.48}, "last_filled_and_first_empty_levels'_shifts_from_the_polar_phase_eV": {"HSE06": [-0.17, 0.01]}}}, "r²SCAN+rVV10_structure_of_the_polar_phase": {"cell_A": [[10.686, 0.0, 0.0], [0.0, 10.172, 0.0], [0.0, 0.0, 10.295]], "fractional_positions": {"La": "0.0001 0.0026 0.0016; 0.4939 0.2422 0.2623; 0.5005 0.4985 0.5141; 0.7515 0.7527 0.9857", "Hf": "0.0142 0.9982 0.4940; 0.9923 0.2500 0.2537; 0.9864 0.2456 0.7511; 0.0193 0.5032 0.9992; 0.0358 0.4941 0.4975; 0.9922 0.7412 0.2388; 0.9828 0.7356 0.7260; 0.2370 0.0131 0.2485; 0.2297 0.0108 0.7499; 0.2625 0.2415 0.9973; 0.2674 0.2300 0.5071; 0.2348 0.5123 0.7634; 0.2679 0.7670 0.0258; 0.2623 0.7496 0.5003; 0.5206 0.0274 0.9983; 0.5142 0.9999 0.5065; 0.4766 0.2382 0.7510; 0.5034 0.5139 0.9961; 0.5042 0.7544 0.2576; 0.7420 0.0044 0.2482; 0.7588 0.9943 0.7418; 0.7596 0.2567 0.9994; 0.7689 0.2270 0.4989; 0.7705 0.7281 0.4762", "Ta": "0.2396 0.5143 0.2458; 0.4632 0.7606 0.7659; 0.7183 0.4992 0.2479; 0.7296 0.4934 0.7499", "O": "0.1389 0.1549 0.1331; 0.1127 0.1358 0.3739; 0.1364 0.1358 0.6227; 0.1209 0.1552 0.8669; 0.0732 0.4168 0.1842; 0.2006 0.3970 0.4122; 0.0736 0.4023 0.6708; 0.1779 0.4068 0.9284; 0.1583 0.6284 0.1178; 0.1095 0.6306 0.3635; 0.1543 0.6297 0.6168; 0.0905 0.6308 0.8592; 0.1122 0.8775 0.1602; 0.1773 0.8997 0.4156; 0.0782 0.8958 0.6550; 0.1841 0.8968 0.9082; 0.3755 0.1058 0.1186; 0.3596 0.0833 0.3850; 0.3850 0.0933 0.6328; 0.3622 0.1114 0.8740; 0.3143 0.3670 0.1673; 0.4451 0.2901 0.4769; 0.3156 0.3460 0.6798; 0.4180 0.3568 0.9206; 0.3980 0.6146 0.1385; 0.3448 0.6106 0.3733; 0.3894 0.6224 0.6586; 0.3430 0.6263 0.8948; 0.3453 0.8543 0.1853; 0.4336 0.8319 0.4357; 0.3176 0.8478 0.6760; 0.4282 0.8552 0.9251; 0.6484 0.1330 0.1241; 0.6309 0.1149 0.3912; 0.6419 0.1249 0.6348; 0.5990 0.1827 0.8953; 0.5811 0.4081 0.1489; 0.6823 0.3772 0.3902; 0.5763 0.3955 0.7030; 0.6855 0.4332 0.9276; 0.6374 0.6357 0.1348; 0.6153 0.6266 0.3704; 0.6785 0.6112 0.6150; 0.5834 0.6399 0.8518; 0.5884 0.8980 0.1481; 0.6672 0.8746 0.3870; 0.5662 0.8733 0.6639; 0.6578 0.9362 0.8928; 0.8805 0.1464 0.1319; 0.8683 0.1030 0.3759; 0.8960 0.1145 0.6215; 0.8456 0.1328 0.8636; 0.8299 0.3829 0.1611; 0.9333 0.3409 0.4269; 0.8188 0.3542 0.6659; 0.9271 0.3520 0.9164; 0.9178 0.6398 0.0889; 0.8502 0.6095 0.3282; 0.9176 0.6239 0.5744; 0.8516 0.6082 0.8256; 0.8562 0.8783 0.1558; 0.9310 0.8430 0.3994; 0.8223 0.8535 0.6226; 0.8997 0.8696 0.8497"}}, "notes_on_the_results": {"doubts": ["The cell that is listed as the polar phase is strongly distorted, and lies 32% of the way to the tetragonal phase. The other energies count from it.", "In r²SCAN, the polar phase relaxed to a structure nearer to the Pbcn phase. It ended 0.21 Å rms from the pure Pbcn phase, with 1 atom over 0.7 Å from its sites, and 14% of the way to the polar phase.", "The cell that is listed as tetragonal is so only on average. It has distorted with the cell's own period, and only 38% of the Hf and Zr that could have eight bonds keep them. An undistorted tetragonal phase would lie higher.", "In LDA, the Pbcn phase relaxed to a structure nearer to the tetragonal phase. It ended 0.32 Å rms from the pure tetragonal phase, with 0 atoms over 0.7 Å from its sites, and 17% of the way to the polar phase."]}, "run_times": ["one phase's search with PET-MAD, and its r²SCAN+rVV10 relaxations in our DFT code, 20 runs (96 atoms): 163 to 1,102 s each on 8 vCPUs (AMD EPYC).", "tighter r²SCAN+rVV10 relaxations of the phases in our DFT code, 14 runs (96 atoms): 77 to 471 s each on 8 vCPUs (AMD EPYC, Intel Xeon).", "r²SCAN+rVV10 single points in our DFT code, with a search for lower electronic states and Bader charges (96 atoms): 1,843 s on 16 vCPUs (AMD EPYC).", "the phases, bands and saddle relaxed again in r²SCAN, in our DFT code, with steps from PET-MAD (96 atoms): 882 s on 8 vCPUs (AMD EPYC).", "tighter r²SCAN relaxations of the phases in our DFT code (96 atoms): 379 s on 8 vCPUs (Intel Xeon).", "r²SCAN single points in our DFT code, with a search for lower electronic states (96 atoms): 175 s on 16 vCPUs (AMD EPYC).", "the phases, bands and saddle relaxed again in PBEsol, in our DFT code, with steps from PET-MAD (96 atoms): 2,544 s on 8 vCPUs (AMD EPYC).", "tighter PBEsol relaxations of the phases in our DFT code (96 atoms): 241 s on 8 vCPUs (AMD EPYC).", "PBEsol single points in our DFT code, with a search for lower electronic states (96 atoms): 197 s on 16 vCPUs (AMD EPYC).", "the phases, bands and saddle relaxed again in LDA, in our DFT code, with steps from PET-MAD (96 atoms): 4,332 s on 8 vCPUs (AMD EPYC).", "tighter LDA relaxations of the phases in our DFT code (96 atoms): 152 s on 8 vCPUs (AMD EPYC).", "LDA single points in our DFT code, with a search for lower electronic states (96 atoms): 150 s on 16 vCPUs (AMD EPYC).", "HSE06 single points in our DFT code, with a search for lower electronic states (96 atoms): 81 s on one H200.", "r²SCAN+rVV10 single points in our DFT code, with a search for lower electronic states (96 atoms): 213 s on 16 vCPUs (AMD EPYC).", "HSE06 single points in our DFT code, with a search for lower electronic states (96 atoms): 113 s on one H100."]}